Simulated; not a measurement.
{"formula": "BaRuSbO6", "space_group": "P312", "property": "effective masses", "method": {"name": "r²SCAN without spin–orbit coupling or phonons, as the bare bands' conductivity masses, averaged over each edge's carriers at 300 K", "program": "The DFT code and BoltzTraP2 26.3.1", "known_error": "We have no test on magnets or on bands as narrow as its holes', whose masses depend strongly on the functional, and whose real carriers often hop as small polarons."}, "notes": ["A carrier's mass is the harmonic mean over directions.", "The distance to the next band is the least at one k-point, among the states within 0.1 eV of the edge.", "The masses are averaged over magnetic domains.", "Spin–orbit coupling on its heavy atoms can change the masses markedly.", "The moments are held in their order, which a real crystal may have lost at 300 K. Another order, even of nearly the same energy, can halve or double a heavy mass.", "The remaining notes are on the crystal's structure and ground state.", "The magnetic orders were compared without spin–orbit coupling, which is strong on Ru, and can change which is lowest.", "r²SCAN can choose the wrong magnetic order, or give one to a crystal that really has none."], "caution": "Some of these results are doubtful; see the notes after them.", "structure": {"cell": {"a": 5.273, "c": 5.782}, "sites": [["Ba", "1a", 0, 0, 0], ["Ru", "1d", "1/3", "2/3", 0.5], ["Sb", "1f", "2/3", "1/3", 0.5], ["O", "6l", 0.0054, 0.3849, 0.6901]], "relaxed_in": "r²SCAN", "starting_structure": "a calculated one from the Alexandria database"}, "values": {"electron_mass_mₑ": 2.8, "electron_masses_by_direction_mₑ": {"in the ab plane": 2.2, "along c": 6.0}, "electron_density_of_states_mass_mₑ": 3.6, "effective_density_of_conduction_states_at_300_K_per_cm3": 1.7e+20, "distance_to_the_next_conduction_band_of_its_spin_eV": 0.39, "hole_mass_mₑ": 9.2, "hole_masses_by_direction_mₑ": {"in the ab plane": 7.3, "along c": 18}, "hole_density_of_states_mass_mₑ": 7.3, "effective_density_of_valence_states_at_300_K_per_cm3": 5e+20, "distance_to_the_next_valence_band_of_its_spin_eV": 0.07}, "ground_state": {"method": "r²SCAN", "program": "dft", "energy_above_hull_meV_per_atom": 26, "magnetic_order": "antiferromagnetic"}, "notes_on_the_results": {"notes": ["The gap of these bands, 1.15 eV, is well under HSE06's, 2.49, so their edges may be other states than the real ones, or have other shapes.", "The magnetic cell is twice as large as the crystal's primitive cell. That folds the bands, so the next band can be the same one, brought from another wavevector.", "The remaining notes are on the crystal's structure and ground state.", "A non-collinear magnetic order, of which none was calculated, is likely to be lower.", "Without a U, the gap in r²SCAN of a compound with moments on an open d shell can be several times too narrow."]}, "run_times": {"this_property": ["r²SCAN single point with band energies, 5 runs (18 atoms, 162 k-points, spin-polarised): from 34 s (bands at 66 k-points) to 1.7 min (bands at 320 k-points) on 16 vCPUs (AMD EPYC), summing to 5.8 min.", "BoltzTraP2, band interpolation and Boltzmann transport (18 atoms, 10 bands, 337 irreducible k-points): 7 s on 4 vCPUs (Intel Xeon).", "Together these used 93 vCPU-minutes."]}}